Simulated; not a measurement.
{"formula": "YZr2", "space_group": "Cmcm", "property": "orbital make-up of the electronic states", "method": {"name": "r²SCAN, with Löwdin's projections of the states", "program": "our DFT code", "known_error": "In our tests on 61 crystals, our DFT code and VASP agreed within 0.05 eV on a centre and 1 point on a share nine times in ten, but another choice of orbitals often changes a share by 10 to 60% of itself, and typically moves a centre by 0.1 eV, or by 0.3 for an early metal's d and 0.7 for a metal's p."}, "notes": ["Our DFT code projects the states on free atoms' orbitals, made orthogonal by Löwdin's method, and our own script averages over energy, so counts and shares are approximate.", "A shell's centre is the mean energy of the middle 80% of its filled states, over all its element's atoms, and its marks are the means around their 10% and 90% points. Its count includes its share of the bonds, so a formally empty shell has one too.", "Energies are from the Fermi level, and states are counted down to −17 eV. A shell may have gaps between its marks, so its centre is a mean and needn't be a level. Weight in a distant band can pull a mark far out, and the centre too.", "Densities of states are of both spins, and are converged to about 5%, except beside narrow peaks and in dips. Those at the Fermi level are averaged over about 0.1 eV, so beside a steep edge they take in its tail.", "The rest of the states lies in shells that aren't named, such as most elements' outer s, or in no orbital, as between the atoms. Most metals' empty p shells aren't projected on, so their neighbours' counts and shares take in part of that weight.", "The d shell of Y is wide enough to take in part of the neighbours' states, so its weight in the filled states and at the Fermi level can be too high."], "structure": {"cell": {"a": 10.427, "b": 5.747, "c": 5.247}, "sites": [["Y", "4c", 0, 0.1897, 0.25], ["Zr", "8g", 0.1824, 0.6573, 0.25]], "relaxed_in": "r²SCAN", "starting_structure": "a calculated one from the Open Quantum Materials Database"}, "values": {"filled_shells": {"Y 4d": {"electrons_per_atom": 2.1, "centre_eV": -1.27, "lower_mark_eV": -2.4, "upper_mark_eV": -0.3}, "Zr 4d": {"electrons_per_atom": 3.1, "centre_eV": -1.19, "lower_mark_eV": -2.3, "upper_mark_eV": -0.3}}, "states_at_the_fermi_level_per_eV_per_atom": 0.94, "mean_states_per_eV_per_atom_in_ranges_from_the_fermi_level": {"−1.5 to 0 eV": 1.28, "−0.3 to 0 eV": 0.93, "0 to 0.3 eV": 0.94, "0 to 1.5 eV": 1.28}, "shares_at_the_fermi_level_percent": {"Zr 4d": 68, "Y 4d": 20, "the rest": 11}, "states_at_the_fermi_level_per_eV_per_atom_of_its_element": {"Y 4d": 0.58, "Zr 4d": 0.96}}, "ground_state": {"method": "r²SCAN", "program": "our DFT code", "energy_above_hull_meV_per_atom": 72, "magnetic_order": "none"}, "notes_on_the_results": {"notes": ["Within 1.5 eV of the Fermi level the density of states, per eV and atom and averaged over about 0.1 eV, is highest (2.08) at +1.45 eV. Within 1.5 eV of the Fermi level it is lowest (0.75) at +0.85 eV."]}, "run_times": {"this_property": ["Our DFT code, r²SCAN single point with density of states (6 atoms, 7×7×7 k-mesh, 13×13×13 k-mesh for the density of states): 40 s on 16 vCPUs (Intel Xeon)."]}}